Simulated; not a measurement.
{"formula": "ZnPSeS2", "space_group": "C2/m", "property": "band gap", "method": {"name": "HSE06, without phonons or spin–orbit coupling, but for the values that name the coupling", "program": "dft", "known_error": "In our tests on 150 semiconductors to which it gave 1 to 4 eV, HSE06 missed the measured gap by 0.3 eV on average, and was up to about 1 eV too narrow in ionic ones."}, "notes": ["HSE06's band edges were sought on its k-mesh, at points where the ground state's bands lie at or near their edges, and where its own levels pointed to a narrower gap. So a place that symmetry doesn't fix is usually taken from those bands, and is only rough.", "Coordinates of k are in the reciprocal axes of the conventional cell."], "values": {"band_gap_eV": 2.79, "gap_type": "indirect", "valence_top_at": "near k = (0.64, 0, −0.6)", "conduction_bottom_at": "Γ", "least_direct_gap_eV": 3.09, "least_direct_gap_at": "near k = (0.31, 1, −0.31)", "band_gap_with_spin_orbit_eV": 2.78}, "structure": {"cell": {"a": 6.109, "b": 10.396, "c": 6.917, "beta": 106.89}, "sites": [["Zn", "4g", 0, 0.1693, 0], ["P", "4i", 0.4376, 0, 0.8336], ["Se", "4i", 0.2464, 0, 0.2564], ["S", "8j", 0.2442, 0.3345, 0.2394]], "relaxed_in": "r²SCAN+rVV10", "starting_structure": "a calculated one, made by putting other elements into a structure from the Materials Project or the Crystallography Open Database and relaxing it with the learned potential PET-OMat"}, "ground_state": {"method": "r²SCAN+rVV10", "program": "dft", "energy_above_hull_meV_per_atom": 5, "band_gap_eV": 2.16, "magnetic_order": "none"}, "notes_on_the_results": {"notes": ["The gap with spin–orbit coupling is HSE06's, less the 0.01 eV that the coupling takes from the gap in r²SCAN on this structure."]}, "run_times": {"this_property": ["HSE06 single point with band energies (10 atoms, 48 k-points, bands at 7 k-points): 20 s on 16 vCPUs (AMD EPYC).", "r²SCAN single point, 2 runs (10 atoms): 10 s (48 k-points) and 18 s (180 k-points) on 4 vCPUs (AMD EPYC).", "r²SCAN single point with band energies (10 atoms, 48 k-points, bands at 98 k-points): 8 s on 16 vCPUs (AMD EPYC).", "r²SCAN single point with band energies, 3 runs (10 atoms, 48 k-points): from 10 s (bands at 33 k-points) to 13 s (bands at 27 k-points) on 4 vCPUs (AMD EPYC), summing to 33 s.", "r²SCAN+SOC single point with band energies (10 atoms, 48 k-points, with a search for the band edges over many further k-points): 13 s on 16 vCPUs (Intel Xeon).", "Together these used 15 vCPU-minutes.", "Of these, the runs added for a study of the band edges with spin–orbit coupling (methods run: r²SCAN, r²SCAN+SOC) used 9.7 vCPU-minutes.", "A calculation may also rest on runs that weren't added for it."]}}